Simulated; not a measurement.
{"formula": "Ni5Al2Si", "space_group": "Pbam", "property": "relaxed structure and formation energy", "method": {"name": "r²SCAN", "program": "dft", "known_error": "On alloys and other crystals with few anions or none in our tests, it missed measured formation enthalpies by 0.05 eV per atom and volumes by 1.5% on average. Its competing phases and elements may have used any of our builds. Put on one zero, their energies agreed within 0.13 meV per atom in nine of ten, but about one magnetic run in fifty ended in another state."}, "notes": ["A learned potential took the relaxation's first steps, and DFT finished it. No distortion of lower symmetry was looked for, except any that an order of spins or orbitals brings, so the crystal may be unstable against one.", "The hull is built from a list of measured and predicted phases of these elements, in the same method. Most of those were relaxed by a learned potential and then loosely by DFT, which in a few left the potential's cell as it was.", "In our tests the cohesive energies of 22 transition metals missed by 0.4 eV per atom on average, and a compound carries its elements' errors in proportion.", "The states at the Fermi level are averaged over about 0.1 eV.", "A label such as Ni1 counts that element's sites, in the structure's order.", "The formation energy is relative to ferromagnetic fcc Ni, fcc Al and diamond Si.", "Our list of phases has no other structure of this formula, so none was compared."], "values": {"formation_energy_eV_per_atom": -0.564, "energy_above_hull_meV_per_atom": 0, "cohesive_energy_eV_per_atom": 4.95, "band_gap_eV": 0.0, "states_at_fermi_level_per_eV_per_atom": 0.6, "unenhanced_sommerfeld_coefficient_mJ_per_K2_per_mol_of_atoms": 1.42, "density_g_per_cm3": 7.03, "volume_Å3_per_atom": 11.09, "magnetic_order": "none", "dimensions_of_bonding": 3, "is_polar": false, "nearest_neighbours_Å": {"Ni–Si": 2.3, "Ni–Al": 2.42}, "neighbours": {"Ni1": "2 Si at 2.45 Å, 4 Al at 2.47 Å and 6 Ni (2 at 2.54 and 4 at 2.65 Å) [cuboctahedron]", "Ni2": "1 Si at 2.33 Å, 4 Al (2 at 2.43 and 2 at 2.51 Å) and 7 Ni at 2.46 to 2.68 Å", "Ni3": "2 Si at 2.30 Å, 4 Al at 2.42 to 2.54 Å and 7 Ni at 2.62 to 2.68 Å", "Al": "10 Ni at 2.42 to 2.54 Å", "Si": "8 Ni (4 at 2.30, 2 at 2.33 and 2 at 2.45 Å) [cube]"}, "shortest_distances_of_other_pairs_Å": {"Al–Si": 2.85, "Al–Al": 3.2, "Si–Si": 3.76}, "lowest_mixture_of_other_formulas": [{"formula": "Ni4AlSi", "space_group": "Pmc2_1", "share_of_atoms": 0.75, "formation_energy_eV_per_atom": -0.527, "structure_is_by_analogy": true}, {"formula": "NiAl", "space_group": "Pm-3m", "share_of_atoms": 0.25, "formation_energy_eV_per_atom": -0.676, "structure_is_from": "the Materials Project"}], "energy_above_that_mixture_meV_per_atom": 0}, "structure": {"cell": {"a": 4.903, "b": 9.621, "c": 3.762}, "sites": [["Ni", "2a", 0, 0, 0], ["Ni", "4g", 0.0813, 0.261, 0], ["Ni", "4h", 0.1789, 0.6038, 0.5], ["Al", "4h", 0.1663, 0.857, 0.5], ["Si", "2c", 0, 0.5, 0]], "relaxed_in": "r²SCAN", "before_relaxation": {"source": "a calculated one from the Alexandria database", "space_group": "Pbam", "cell": {"a": 4.958, "b": 9.742, "c": 3.796}, "sites": [["Ni", "2a", 0, 0, 0], ["Ni", "4g", 0.0813, 0.2619, 0], ["Ni", "4h", 0.1788, 0.6033, 0.5], ["Al", "4h", 0.1645, 0.8563, 0.5], ["Si", "2c", 0, 0.5, 0]]}}, "notes_on_the_results": {"notes": ["The relaxed crystal is itself among the listed phases, one from Alexandria.", "No lower state came from starting with parallel or opposed spins."]}, "run_times": {"relaxation_and_ground_state": ["The learned potential PET-OMat, first guess at the structure, which DFT may not use (16 atoms): 11 s on 4 vCPUs (AMD EPYC).", "r²SCAN single point, 2 runs (16 atoms): 14 s (180 k-points, light settings) and 27 s (48 k-points, spin-polarised) on 4 vCPUs (AMD EPYC).", "r²SCAN single point, 11 runs (16 atoms): from 9 s to 17 s (both of those: 180 k-points, spin-polarised, light settings) on 16 vCPUs (AMD EPYC), summing to 2.1 min.", "r²SCAN relaxation (16 atoms, 210 k-points, 6 steps): 12 s on 16 vCPUs (AMD EPYC).", "r²SCAN single point with band energies (16 atoms, 252 k-points, bands at 240 k-points): 15 s on 16 vCPUs (AMD EPYC).", "Together these used 45 vCPU-minutes."]}}